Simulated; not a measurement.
{"formula": "CoFeGe2O6", "space_group": "C2/c", "property": "band gap and magnetic moments under pressure", "method": {"name": "r²SCAN+U (U = 2.3 eV on Co and 2.5 eV on Fe), from cells of slightly less and more volume with the shape and atoms relaxed, at 0 K", "program": "dft", "known_error": "In our tests of r²SCAN on nine mostly stiff crystals without moments, the gap's dE/d ln V was on average 1.0 eV from the measured one and its dE/dP 7 meV per GPa, though a soft crystal's error per GPa can be many times that, and those tests say nothing of a magnet's slopes."}, "notes": ["The remaining notes are on the crystal's structure and ground state.", "In our tests on oxides, the gap in r²SCAN with a U missed measured ones by 0.5 eV on average, and was about as often too wide as too narrow.", "r²SCAN+U can choose the wrong magnetic order, or give one to a crystal that really has none."], "caution": "Some of these results are doubtful; see the notes after them.", "structure": {"cell": {"a": 9.689, "b": 9.121, "c": 5.178, "beta": 100.49}, "sites": [["Co", "4e", 0, 0.2286, 0.25], ["Fe", "4e", 0, 0.5904, 0.25], ["Ge", "8f", 0.1976, 0.0937, 0.7855], ["O", "8f", 0.1156, 0.2413, 0.6168], ["O", "8f", 0.1194, 0.4071, 0.1411], ["O", "8f", 0.1393, 0.0671, 0.0937]], "relaxed_in": "r²SCAN+U (U = 2.3 eV on Co and 2.5 eV on Fe)", "starting_structure": "a calculated one from the Alexandria database"}, "values": {"gap_slope_with_pressure_meV_per_GPa": null, "gap_slope_with_log_volume_eV": null, "least_direct_gap_slope_with_log_volume_eV": null, "log_moment_slope_with_log_volume": 0.02, "hydrostatic_bulk_modulus_GPa": 130}, "ground_state": {"method": "r²SCAN+U", "program": "dft", "energy_above_hull_meV_per_atom": 14, "band_gap_eV": 1.1, "magnetic_order": "antiferromagnetic"}, "notes_on_the_results": {"notes": ["With 2% less and more volume (steps of 0.02 in ln V), and the shape and atoms relaxed, in the same magnetic order, the pressure changes by +2.78 and −2.42 GPa, which is a bulk modulus of 130 GPa. Each 1% of volume changes a by 0.36%, b by 0.42% and c by 0.30%, and the angles too.", "The r²SCAN+U gap changes by −10 meV when squeezed and by +19 meV when stretched. Those make no single slope. The squeezed side alone gives a dE/d ln V of 0.48 eV and the stretched side 0.94, and neither counts as a result.", "The least direct gap changes by −9 meV when squeezed and by +18 meV when stretched. Those make no single slope. The squeezed side alone gives a dE/d ln V of 0.45 eV and the stretched side 0.91, and neither counts as a result.", "The integral of the spin density's size, which is 0.70 μB per atom, changes by −0.04% when squeezed and by +0.04% when stretched, so d ln m/d ln V is 0.02."]}, "run_times": {"this_property": ["r²SCAN+U relaxation in a fixed cell, 7 runs (40 atoms, 84 k-points, spin-polarised): from 56 s (2 steps) to 3.4 min (5 steps) on 16 vCPUs (AMD EPYC), summing to 14 min.", "r²SCAN+U single point with band energies, 3 runs (40 atoms, 84 k-points, bands at 57 k-points, spin-polarised): 63 to 92 s each on 16 vCPUs (AMD EPYC), summing to 3.9 min.", "Together these used 4.8 vCPU-hours."]}}